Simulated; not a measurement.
{"formula": "KGdHgTe3", "space_group": "Cmcm", "property": "magnetic ground state among collinear orders", "method": {"name": "r²SCAN+rVV10", "program": "dft", "known_error": "On compounds whose moments are Gd's in our tests, it told rightly whether a magnet has a net moment or is an antiferromagnet in 74 of 88, and gave a net moment to 14 of the 68 antiferromagnets. Its competing phases and elements may have used any of our builds. Put on one zero, their energies agreed within 0.13 meV per atom in nine of ten, but about one magnetic run in fifty ended in another state."}, "notes": ["The moments are spins alone, and a site's is that within a sphere whose radius is about 0.4 of its atom's shortest bond.", "The values with spin–orbit coupling rest on a further run, with no atom moved and the spins started along c. All the others leave it out.", "The gap in r²SCAN+rVV10 is typically 20 to 30% too narrow, by our tests.", "With spin–orbit coupling a gap in r²SCAN+rVV10 is usually too narrow, so it needn't be nearer the real one than the gap without."], "caution": "Some of these results are doubtful; see the notes after them.", "structure": {"cell": {"a": 4.465, "b": 15.477, "c": 11.737}, "sites": [["K", "4c", 0, 0.2425, 0.25], ["Gd", "4a", 0, 0, 0], ["Hg", "4c", 0, 0.5392, 0.25], ["Te", "4c", 0, 0.9214, 0.25], ["Te", "8f", 0, 0.3635, 0.55]], "relaxed_in": "r²SCAN+rVV10", "starting_structure": "a calculated one from the Open Quantum Materials Database"}, "values": {"magnetic_order": "antiferromagnetic", "kind_of_order_is_decided_in_this_method": true, "net_moment_μB_per_formula_unit": 0.0, "site_moments_μB": {"Gd": [7.02, -7.02]}, "with_spin_orbit": {"sizes_of_spin_moments_μB": {"Gd": 6.99}}, "without_it_on_the_same_k_points": {"sizes_of_spin_moments_μB": {"Gd": 7.02}}, "list_of_orders": [{"order": "the ground state's order (spins opposed in all of the Gd–Gd pairs at 4.47 Å, all at 5.87 Å and half at 8.05 Å)", "energy_meV_per_magnetic_atom": -1.5}, {"order": "spins opposed in all of the Gd–Gd pairs at 4.47 Å, half at 5.87 Å and half at 8.05 Å", "energy_meV_per_magnetic_atom": -1.0}, {"order": "spins opposed in all of the Gd–Gd pairs at 4.47 Å, none at 5.87 Å and half at 8.05 Å", "energy_meV_per_magnetic_atom": -0.9}, {"order": "spins opposed in none of the Gd–Gd pairs at 4.47 Å, all at 5.87 Å and all at 8.05 Å", "energy_meV_per_magnetic_atom": -0.8}, {"order": "parallel spins", "energy_meV_per_magnetic_atom": 0}]}, "ground_state": {"method": "r²SCAN+rVV10", "program": "dft", "energy_above_hull_meV_per_atom": 10}, "notes_on_the_results": {"notes": ["By their coarse meshes of k-points, the list's energies can be several meV off.", "Spins are opposed in all of the Gd–Gd pairs at 4.47 Å and in all at 5.87 Å. The spins form alternating (112) layers, 3.5 Å apart.", "This is the lowest state found from nine collinear starts. The list's distances and energies, per Gd, are from rougher runs with fewer k-points, on the structure relaxed from parallel spins. With the full k-points, and relaxed only where that promised a gain, this state lies 0.8 meV per Gd below parallel spins. Relaxing this order promised next to no gain, so its structure is the one to which the parallel start relaxed. The list leaves out further states, from −0.7 up.", "The ground state's band edges weren't searched for again with spin–orbit coupling, so its gap with that may be too wide."]}}